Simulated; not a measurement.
{"formula": "KNpO4", "space_group": "P2_1/c", "property": "refractive index and optical absorption", "method": {"name": "r²SCAN by independent particles, moved to HSE06's gap, without excitons, local fields, phonons or spin–orbit coupling", "program": "dft", "known_error": "In our tests on 54 crystals with direct gaps over 1.2 eV, it missed the refractive index measured below the gap by 3% on average, while Abbe numbers were about a quarter too high, and absorption near the edge was often only half the measured."}, "notes": ["The onsets share the error of HSE06's gap. In our three tests on gaps that end in an empty f level, HSE06 without spin–orbit coupling lay 0 to 1.1 eV above the measured optical gap.", "The remaining notes are on the crystal's structure and ground state.", "Where empty 5f levels set the gap, that in r²SCAN can be far narrower than a hybrid functional's, and we haven't tested it against measurement.", "With spin–orbit coupling a gap in r²SCAN is usually too narrow, so it needn't be nearer the real one than the gap without."], "caution": "Some of these results are doubtful; see the notes after them.", "values": {"refractive_index_at_long_wavelengths": 1.97, "electronic_permittivity": 3.86, "refractive_index_at_589_nm": 2.04, "refractive_index_at_589_nm_by_polarisation": {"at 22° from a": 1.96, "along b": 2.03, "at 33° from c": 2.11}, "birefringence_at_long_wavelengths": 0.126, "birefringence_at_589_nm": 0.154, "abbe_number": 17, "onset_of_direct_absorption_at_1_per_μm_eV": 3.81, "onset_above_band_gap_eV": 0.48, "onset_of_direct_absorption_at_10_per_μm_eV": 3.97, "direct_absorption_at_589_nm_per_μm": 0, "efficiency_of_an_ideal_solar_cell_0.5_μm_thick_by_direct_absorption_percent": 0.6}, "structure": {"cell": {"a": 6.207, "b": 5.762, "c": 5.829, "beta": 101.48}, "sites": [["K", "2a", 0, 0, 0], ["Np", "2d", 0.5, 0, 0.5], ["O", "4e", 0.2201, 0.1118, 0.4593], ["O", "4e", 0.4036, 0.6985, 0.7251]], "relaxed_in": "r²SCAN", "starting_structure": "a calculated one from the Alexandria database"}, "ground_state": {"method": "r²SCAN", "program": "dft", "energy_above_hull_meV_per_atom": 46, "magnetic_order": "none"}, "notes_on_the_results": {"notes": ["Every transition is moved up by 1.79 eV, which makes the least direct gap 3.34 eV, as in HSE06. That is also its band gap, to within 0.02 eV.", "The transition across r²SCAN's least direct gap, at Γ, is forbidden or nearly so: its Kane energy 2|p|²/m is under 0.01 eV. No transition at that point up to 3.0 eV higher has a mean Kane energy of 1 eV.", "Direct absorption that is under 1 per μm, but can still matter in a thick piece, begins at the least direct gap of 3.34 eV.", "Some polarisation reaches 1 per μm at 3.57 eV, and at 4.05 eV all of them do, a spread of 0.48 eV. The first polarisation lies at 12° from c and the last at 5° from a, 72° apart. In between, the strongest absorption falls back to 0.73 per μm, at 3.73 eV.", "Up to 10 eV, the mean ε₂, smoothed by 0.1 eV, has peaks of 3.9 at 4.4 eV, 3.2 at 5.1 eV and 4.0 at 8.1 eV.", "The shift exceeds the gap that it corrects, so the strength of the absorption near the edge is uncertain. With an empty 5f shell, the real absorption can begin far under HSE06's gap. UO₃'s begins about 1 eV under it (Wei et al., Chem. Sci. 16, 6744, 2025), and uranyl salts absorb from 2.5 eV (Skrodzki et al., Sci. Rep. 8, 11629, 2018), though our HSE06 gives UO₂F₂ a gap of 5.0 eV. If p, d or f levels of Np form a band edge, spin–orbit coupling mixes them, which can brighten a weak or forbidden transition, though not one that parity forbids, and can shrink the spread between polarisations. r²SCAN misplaces the f levels of Np, so the transitions from or to them are unreliable.", "Spin–orbit coupling, which is left out, narrows the least direct gap by 0.63 eV, and may move the onsets by as much. The Abbe number would be lower, with the edge so near to blue light. A solar cell's efficiency could be far from this one."]}, "run_times": {"this_property": ["HSE06 single point with band energies (12 atoms, 54 k-points, bands at 7 k-points): 2.7 min on 16 vCPUs (Intel Xeon).", "r²SCAN single point with independent-particle optics, 2 runs (12 atoms, 90 k-points): 46 s (1 k-point for the optics, 43 empty bands) and 5.5 min (66 empty bands, k·p interpolation between the k-points) on 4 vCPUs (Intel Xeon).", "Together these used 69 vCPU-minutes."]}}